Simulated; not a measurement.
{"formula": "LaCoRuO6", "space_group": "P312", "property": "Mössbauer parameters", "of": {"nucleus": "99Ru"}, "method": {"name": "r²SCAN", "program": "dft", "known_error": "In our tests its isomer shifts missed 11 measured ones by 0.06 mm/s on average, of a range of 1.9."}, "notes": ["The parameters are for atoms at rest. Velocities are for the γ ray of 89.4 keV. They are calculated without the U, on the structure and in the magnetic order that r²SCAN+U gave. The coupling is eQVzz, for the excited level's tabulated quadrupole moment Q of +231 mb (Stone, IAEA, INDC(NDS)-0833, 2021).", "The hyperfine field rests on the calculated magnetic order, leaves out its orbital and dipolar parts, which can be as large, and isn't given as a value. In our tests on two oxides, with parallel spins, it was 0.9 and 2.9 times the measured one.", "The isomer shift is against Ru metal, from the density at the nucleus by a straight line that is fitted to the measured shifts of 11 sites. Four of those are complex ions, which we calculated in salts of our own choice. We haven't compared this nucleus's calculated couplings with measured ones.", "The gradients are those of the magnetic state, whose order, uneven filling of the orbitals or slight distortion can give a site a gradient or an asymmetry that the structure's symmetry forbids.", "The gradient at Ru depends on how its open d shell is filled, which spin–orbit coupling, left out here, can change. In our tests on four salts of Fe with nearly degenerate d orbitals, the splittings were mostly 1.6 to 3 times too large.", "The remaining notes are on the crystal's structure and ground state.", "r²SCAN+U can choose the wrong magnetic order, or give one to a crystal that really has none."], "caution": "The crystal's structure or ground state is in some doubt; see the notes after the results.", "values": {"sites": {"Ru": {"isomer_shift_mm_per_s": 0.21, "quadrupole_coupling_mm_per_s": 0.06, "Vzz_1e21_V_per_m2": 0.83, "asymmetry": 0, "Vzz_axis": "along c", "contact_hyperfine_field_T": null}}}, "structure": {"cell": {"a": 5.029, "c": 5.155}, "sites": [["La", "1a", 0, 0, 0], ["Co", "1d", "1/3", "2/3", 0.5], ["Ru", "1f", "2/3", "1/3", 0.5], ["O", "6l", 0.0047, 0.3802, 0.7054]], "relaxed_in": "r²SCAN+U (U = 2.3 eV on Co)", "starting_structure": "a calculated one from the Alexandria database"}, "ground_state": {"method": "r²SCAN+U", "program": "dft", "energy_above_hull_meV_per_atom": 39, "magnetic_order": "ferromagnetic"}, "notes_on_the_results": {"notes": ["At Ru the calculation gives a contact hyperfine field of −40.9 T, counted as positive along the crystal's net spin moment.", "By Löwdin's projections, Ru's d orbitals hold 5.93 electrons, and dxy + dx²−y² − (dxz + dyz)/2 − dz² is −0.01, with z along the axis of Vzz. These counts move charge from anions to cations, so they compare only between sites with like neighbours, and to about 0.03 electron. A positive imbalance makes Vzz more positive, but uneven p orbitals, which aren't counted, often outweigh it.", "The remaining notes are on the crystal's structure and ground state.", "The Ru ions lie on a symmetry axis and, by a rough count from the net moment, may have their d level partly filled. Uniform strains that split it led to no clearly lower state, but no run started from a Jahn–Teller distortion that alternates from ion to ion. So r²SCAN+U could have missed a gap that needs such a distortion, or an order of the orbitals or charges.", "The crystal comes out as a metal with its U, which suits insulators: a U favours moments, and an order of charges or orbitals that would open a gap can be missed.", "The ground state leaves out spin–orbit coupling, which is strong on Ru, and can change or remove the moments, and with them the order and any gap."]}, "run_times": {"this_property": ["r²SCAN single point (9 atoms, 96 k-points, spin-polarised): 17 s on 4 vCPUs (AMD EPYC).", "r²SCAN single point, 2 runs (9 atoms, 10×10×10 k-mesh, spin-polarised): 33 to 34 s each on 16 vCPUs (AMD EPYC).", "r²SCAN single point with electric field gradients, 2 runs (9 atoms, spin-polarised): 49 s (13×13×13 k-mesh) and 2.2 min (16×16×16 k-mesh) on 16 vCPUs (AMD EPYC).", "Together these used 67 vCPU-minutes."]}}